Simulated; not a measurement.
{"molecule": "Pt(MeCp)Me", "what": "How methyl(methylcyclopentadienyl)platinum ionises, takes up an electron and breaks into ions, in the gas", "formula": "C7H10Pt", "ligands": {"MeCp": "methylcyclopentadienyl", "Me": "methyl"}, "about": "Each species is calculated as one molecule in vacuum, in its lowest form found. Molecules are chosen to fill series, and some have never been made.", "series": ["The ions of M(MeCp)Me, in the gas", "The ions of Pt(MeCp)Meₙ, in the gas", "Ions by the loss of MeCp from M(MeCp)Me, in the gas", "Ions by the loss of MeCp from Pt(MeCp)Meₙ, in the gas", "Ions by the loss of Me from M(MeCp)Me, in the gas", "Ions by the loss of Me from Pt(MeCp)Meₙ, in the gas"], "method": {"program": "PySCF 2.15.1, with density fitting. Our own code converges most of its orbitals, by direct minimisation, moves the atoms, and does some of its sums in a faster order.", "structures": "Relaxed in ωB97X-D3(BJ) and def2-TZVP (def2-SVP on C and H past 12 atoms), with core potentials beyond Kr, and with diffuse s and p functions for an anion. Differences of its forces gave the harmonic vibrations. Hirshfeld's charges and spins rest on spherical, spin-restricted Hartree–Fock atoms in their ground configurations, with fractional fillings.", "search": "A neutral's shapes, conformers and spins were searched with the learned potential OrbMol-v2, and then with DFT. Each ion was relaxed in its likely spins, first in def2-SVP, from the neutral's structure, from forms that the potential proposed and, with up to 8 atoms, from stretched and bent ones. It's the lowest form that any start reached, even if its bonds changed. Other isomers weren't searched for, and may lie lower.", "energies": "Differences of single points on those structures, with all electrons and scalar relativity (X2C), in x2c-TZVPPall with diffuse s, p and d functions (on H, x2c-TZVPall with a diffuse s). Each electronic state is the lowest found in ωB97X-D3(BJ), and the other methods start from it. Open shells are unrestricted, and so is a singlet where that was found to lower it. The main method is ωB97M-V, whose VV10 term is added after convergence, and B2GP-PLYP is a double hybrid. Each species has the spin that is lowest in ωB97M-V, unless all three other functionals put another lower. PBE0, and r²SCAN more so, tend to spread a hole or an extra electron too widely, which makes such ions too stable. An anion counts only if it holds its electron, in ωB97M-V and at its own structure, since the energy of one that doesn't depends on the basis.", "CCSD(T)": "On BHandHLYP's determinant of the same state, in x2c-QZVPPall with diffuse s to f functions (on H, x2c-TZVPPall with diffuse s and p). The empty orbitals are cut to the natural ones with fillings over about 10⁻⁴, and MP2 adds the rest. The valence is correlated, with the outer core of groups 1 to 12 and the filled d shell of groups 13 and 14. It isn't extrapolated to a complete basis.", "shared_terms": "Every method's value includes the same spin–orbit shift, from two-component X2C with Boettger's screening, in a split-valence basis, with 30% exact and 70% non-collinear Slater exchange, whose spin part is scaled where a transition metal's spin would otherwise change. In tests that scaling itself lowered a state by up to 0.14 eV (2% of an ionisation energy), and which states had it isn't recorded. The shift can also miss much of a degenerate level's lowering, which matters most in small radicals of heavy metals. Adiabatic values and thresholds are for 0 K, with the same unscaled zero-point energies. Vertical ones have none. An affinity is positive where the anion lies below the neutral.", "neutrals_whose_search_was_refined_in_PBE0-D3(BJ)_in_dft": ["Pt(MeCp)Me", "MeCp", "Pt(MeCp)", "CH3"]}, "checks_against_measurements": ["On 24 measured vertical ionisation energies of transition metals' compounds (d⁰ and d¹⁰ halides and oxides, metallocenes and two carbonyls), ωB97M-V is off by a mean of 0.22 eV (2.3%), which passes the limit of 5% that was set beforehand, as do its trends. It had no case like this one, so this counts as unchecked.", "On 23 measured adiabatic ionisation energies of transition metals' compounds (small oxides, carbonyls, Cp compounds and three monofluorides), ωB97M-V is off by a mean of 0.22 eV (2.9%), which passes the limit of 5% that was set beforehand, as do its trends. It had no case like this one, so this counts as unchecked.", "On 36 measured adiabatic electron affinities of transition metals' compounds (mostly oxides and carbonyls, with only two halides), ωB97M-V is off by a mean of 0.20 eV (9.8%), which passes the limit of 12% that was set beforehand, as do its trends. It had no case like this one, so this counts as unchecked.", "On 14 measured vertical detachment energies (two thirds of them of metal halides' closed-shell anions), ωB97M-V is off by a mean of 0.13 eV (2.7%), but that is too few to judge. It gave no value for 1 more. Its mean signed error is -2.0%, and its largest is 0.22 eV. Its differences between related molecules are 17% off, and 5 of the 5 that are clearly not zero have the right sign. The other methods' mean errors are PBE0-D3(BJ) 11.1% on 14, r²SCAN-D4 15.0% on 14, B2GP-PLYP-D3(BJ) 5.4% on 14, CCSD(T) 1.2% on 14.", "On 16 measured thresholds of dissociative ionisation (of halomethanes, three hydrides and three carbonyls), ωB97M-V is off by a mean of 0.25 eV (2.1%), which passes the limit of 3% that was set beforehand, as do its trends. It had no case like this one, so this counts as unchecked.", "Vertical affinities and the other thresholds have no check of their own."], "check_of_the_search": "120 of these molecules, of up to 25 atoms, were drawn at random and calculated again from other starts, with twice the search. Of 63 main-group ones, 59 kept their ionisation energies and adiabatic affinity within 0.05 eV (about 0.5% of an ionisation energy), and in 1 a value changed by over 0.2 eV or only one search found the ion. Of 57 with a transition metal, 54 kept their ionisation energies and adiabatic affinity within 0.05 eV (about 0.5% of an ionisation energy), and in none a value changed by over 0.2 eV or only one search found the ion.", "check_in_a_second_code": "Psi4 1.11 repeated ωB97M-V's single points for 56 small molecules drawn at random, from its own first guess and with no search for the electronic state. Of 99 adiabatic ionisation energies and affinities, 88 agree within 0.02 eV (about 0.2% of an ionisation energy, or 1% of an affinity), and 9 differ by over 0.1 eV. In 8 of those Psi4's total energies are the higher, as they would be if it stopped in a higher state. The median difference is 0.3 meV. ", "doubts": ["Some of these results are doubtful; see the notes after them."], "ionisation": {"vertical_ionisation_energy": {"eV": {"ωB97M-V": 7.47, "PBE0-D3(BJ)": 7.33, "r²SCAN-D4": 7.24, "B2GP-PLYP-D3(BJ)": 7.45, "CCSD(T)": 7.58}, "agreement": "They agree on its sign, and span 0.34 eV (5% of ωB97M-V's).", "of_which_eV": {"spin–orbit": -0.05}}, "adiabatic_ionisation_energy": {"eV": {"ωB97M-V": 6.83, "PBE0-D3(BJ)": 6.75, "r²SCAN-D4": 6.74, "B2GP-PLYP-D3(BJ)": 6.87, "CCSD(T)": 6.98}, "agreement": "They agree on its sign, and span 0.24 eV (4% of ωB97M-V's).", "of_which_eV": {"zero-point": 0.01, "spin–orbit": 0.0}}, "the_ion's_relaxation_from_the_neutral's_structure_in_ωB97M-V_eV": -0.7, "the_orbital_that_is_emptied_in_ωB97M-V": {"percent_on": {"Pt 5d": 45, "C 2p": 43, "Pt 6s": 10}, "rms_radius_Å": 1.9, "without_that_electron_it_is_a": "doublet"}}, "attachment": {"vertical_electron_affinity": {"eV": {"ωB97M-V": 0.88, "PBE0-D3(BJ)": 0.87, "r²SCAN-D4": 0.91, "B2GP-PLYP-D3(BJ)": 0.86, "CCSD(T)": 0.88}, "agreement": "They agree on its sign, and span 0.05 eV (6% of ωB97M-V's).", "of_which_eV": {"spin–orbit": -0.03}}, "adiabatic_electron_affinity": {"the_ion_is": "rearranged", "eV": {"ωB97M-V": 1.5, "PBE0-D3(BJ)": 1.47, "r²SCAN-D4": 1.52, "B2GP-PLYP-D3(BJ)": 1.35, "CCSD(T)": 1.45}, "agreement": "They agree on its sign, and span 0.17 eV (11% of ωB97M-V's).", "of_which_eV": {"zero-point": 0.1, "spin–orbit": 0.02}}, "anion's_vertical_detachment_energy": {"the_ion_is": "rearranged", "eV": {"ωB97M-V": 2.26, "PBE0-D3(BJ)": 2.18, "r²SCAN-D4": 2.15, "B2GP-PLYP-D3(BJ)": 2.42, "CCSD(T)": 2.38}, "agreement": "They agree on its sign, and span 0.27 eV (12% of ωB97M-V's)."}, "the_ion's_relaxation_from_the_neutral's_structure_in_ωB97M-V_eV": -0.47, "the_extra_electron's_orbital_in_the_relaxed_anion_in_ωB97M-V": {"percent_on": {"Pt 5d": 52, "Pt 6s": 24, "C 2p": 22}, "rms_radius_Å": 1.8, "note": "One of the two states is a broken-symmetry singlet, which can make this orbital too local.", "without_that_electron_it_is_a": "singlet"}, "notes": ["Pt(MeCp)Me⁻ has 1 stretched or broken Pt–C bond (3.09 Å).", "A spectrum is unlikely to show the adiabatic value, since that form is so unlike the neutral, and a barrier may lie between them."]}, "breaking": {"a_threshold_is": "The least energy that an electron has to bring, for two parts at rest in their lowest forms. An ion can appear later than that, since no barrier or rate of breaking is calculated, and attachment happens only at the molecule's resonances, which aren't calculated either. A negative threshold means that the step gives out energy. To break a bond into neutrals or an ion pair, an electron usually has to excite the molecule first, which can take several eV more than the energy given. Only the breaks that are listed were calculated, and another, such as one within a ligand or the loss of H2 or HX, may need less.", "breaks": [{"parts": [{"species": "PtMe", "name": "methylplatinum", "spins": {"PtMe": "doublet", "PtMe⁺": "singlet", "PtMe⁻": "singlet"}, "in_ωB97M-V_eV": {"adiabatic ionisation energy": 8.7, "adiabatic electron affinity": 1.21}}, {"species": "MeCp", "name": "methylcyclopentadienyl radical", "spins": {"MeCp": "doublet", "MeCp⁺": "triplet", "MeCp⁻": "singlet"}, "in_ωB97M-V_eV": {"adiabatic ionisation energy": 8.0, "adiabatic electron affinity": 1.6}}], "thresholds": [{"bond dissociation energy at 0 K": "Pt(MeCp)Me → PtMe + MeCp", "eV": {"ωB97M-V": 2.3, "PBE0-D3(BJ)": 2.41, "r²SCAN-D4": 2.58, "B2GP-PLYP-D3(BJ)": 2.73, "CCSD(T)": 2.66}, "agreement": "They agree on its sign, and span 0.43 eV (19% of ωB97M-V's).", "of_which_eV": {"zero-point": -0.12, "spin–orbit": -0.18}}, {"dissociative ionisation": "e⁻ + Pt(MeCp)Me → PtMe⁺ + MeCp + 2 e⁻", "eV": {"ωB97M-V": 11.18, "PBE0-D3(BJ)": 11.39, "r²SCAN-D4": 11.56, "B2GP-PLYP-D3(BJ)": 11.75, "CCSD(T)": 11.64}, "agreement": "They agree on its sign, and span 0.57 eV (5% of ωB97M-V's).", "of_which_eV": {"zero-point": -0.14}, "dissociation_energy_of_Pt(MeCp)Me⁺_into_these_in_ωB97M-V_eV": 4.35}, {"dissociative ionisation": "e⁻ + Pt(MeCp)Me → PtMe + MeCp⁺ + 2 e⁻", "eV": {"ωB97M-V": 10.3, "PBE0-D3(BJ)": 10.31, "r²SCAN-D4": 10.42, "B2GP-PLYP-D3(BJ)": 10.61, "CCSD(T)": 10.74}, "agreement": "They agree on its sign, and span 0.44 eV (4% of ωB97M-V's).", "of_which_eV": {"zero-point": -0.09, "spin–orbit": -0.18}, "dissociation_energy_of_Pt(MeCp)Me⁺_into_these_in_ωB97M-V_eV": 3.47}, {"dissociative attachment": "e⁻ + Pt(MeCp)Me → PtMe⁻ + MeCp", "eV": {"ωB97M-V": 1.09, "PBE0-D3(BJ)": 1.02, "r²SCAN-D4": 0.96, "B2GP-PLYP-D3(BJ)": 1.15, "CCSD(T)": 1.0}, "agreement": "They agree on its sign, and span 0.19 eV (17% of ωB97M-V's).", "of_which_eV": {"zero-point": -0.14, "spin–orbit": 0.18}, "dissociation_energy_of_Pt(MeCp)Me⁻_into_these_in_ωB97M-V_eV": 2.58}, {"dissociative attachment": "e⁻ + Pt(MeCp)Me → PtMe + MeCp⁻", "eV": {"ωB97M-V": 0.69, "PBE0-D3(BJ)": 0.86, "r²SCAN-D4": 1.08, "B2GP-PLYP-D3(BJ)": 1.07, "CCSD(T)": 1.0}, "agreement": "They agree on its sign, and span 0.39 eV (57% of ωB97M-V's).", "of_which_eV": {"zero-point": -0.14, "spin–orbit": -0.18}, "dissociation_energy_of_Pt(MeCp)Me⁻_into_these_in_ωB97M-V_eV": 2.19}, {"ion pair": "e⁻ + Pt(MeCp)Me → PtMe⁻ + MeCp⁺ + e⁻", "eV": {"ωB97M-V": 9.09, "PBE0-D3(BJ)": 8.92, "r²SCAN-D4": 8.81, "B2GP-PLYP-D3(BJ)": 9.03, "CCSD(T)": 9.08}, "agreement": "They agree on its sign, and span 0.28 eV (3% of ωB97M-V's).", "of_which_eV": {"zero-point": -0.11, "spin–orbit": 0.18}}]}, {"parts": [{"species": "Pt(MeCp)", "name": "(methylcyclopentadienyl)platinum", "spins": {"Pt(MeCp)": "doublet", "Pt(MeCp)⁺": "singlet", "Pt(MeCp)⁻": "singlet"}, "in_ωB97M-V_eV": {"adiabatic ionisation energy": 6.69, "adiabatic electron affinity, to Pt(MeCp)⁻ (rearranged)": 1.44}, "notes": ["Pt(MeCp)⁻ has 1 stretched or broken Pt–C bond (3.73 Å).", "In the search's def2-SVP, the lowest form with the neutral's bonds is a singlet 0.2 eV higher, which may not be a minimum."]}, {"species": "CH3", "name": "methyl radical", "spins": {"CH3": "doublet", "CH3⁺": "singlet", "CH3⁻": "singlet"}, "in_ωB97M-V_eV": {"adiabatic ionisation energy": 9.74, "adiabatic electron affinity": 0.05}}], "thresholds": [{"bond dissociation energy at 0 K": "Pt(MeCp)Me → Pt(MeCp) + CH3", "eV": {"ωB97M-V": 2.9, "PBE0-D3(BJ)": 2.75, "r²SCAN-D4": 2.64, "B2GP-PLYP-D3(BJ)": 2.93, "CCSD(T)": 2.93}, "agreement": "They agree on its sign, and span 0.29 eV (10% of ωB97M-V's).", "of_which_eV": {"zero-point": -0.2, "spin–orbit": 0.07}}, {"dissociative ionisation": "e⁻ + Pt(MeCp)Me → Pt(MeCp)⁺ + CH3 + 2 e⁻", "eV": {"ωB97M-V": 9.59, "PBE0-D3(BJ)": 9.61, "r²SCAN-D4": 9.62, "B2GP-PLYP-D3(BJ)": 9.6, "CCSD(T)": 9.65}, "agreement": "They agree on its sign, and span 0.06 eV (1% of ωB97M-V's).", "of_which_eV": {"zero-point": -0.16, "spin–orbit": 0.03}, "dissociation_energy_of_Pt(MeCp)Me⁺_into_these_in_ωB97M-V_eV": 2.76}, {"dissociative ionisation": "e⁻ + Pt(MeCp)Me → Pt(MeCp) + CH3⁺ + 2 e⁻", "eV": {"ωB97M-V": 12.64, "PBE0-D3(BJ)": 12.74, "r²SCAN-D4": 12.79, "B2GP-PLYP-D3(BJ)": 12.7, "CCSD(T)": 12.74}, "agreement": "They agree on its sign, and span 0.15 eV (1% of ωB97M-V's).", "of_which_eV": {"zero-point": -0.16, "spin–orbit": 0.07}, "dissociation_energy_of_Pt(MeCp)Me⁺_into_these_in_ωB97M-V_eV": 5.81}, {"dissociative attachment": "e⁻ + Pt(MeCp)Me → Pt(MeCp)⁻ (rearranged) + CH3", "eV": {"ωB97M-V": 1.46, "PBE0-D3(BJ)": 1.39, "r²SCAN-D4": 1.31, "B2GP-PLYP-D3(BJ)": 1.32, "CCSD(T)": 1.28}, "agreement": "They agree on its sign, and span 0.18 eV (12% of ωB97M-V's).", "of_which_eV": {"zero-point": -0.22, "spin–orbit": 0.13}, "dissociation_energy_of_Pt(MeCp)Me⁻_into_these_in_ωB97M-V_eV": 2.96}, {"dissociative attachment": "e⁻ + Pt(MeCp)Me → Pt(MeCp) + CH3⁻", "eV": {"ωB97M-V": 2.85, "PBE0-D3(BJ)": 2.82, "r²SCAN-D4": 2.77, "B2GP-PLYP-D3(BJ)": 2.97, "CCSD(T)": 2.88}, "agreement": "They agree on its sign, and span 0.20 eV (7% of ωB97M-V's).", "of_which_eV": {"zero-point": -0.23, "spin–orbit": 0.07}, "dissociation_energy_of_Pt(MeCp)Me⁻_into_these_in_ωB97M-V_eV": 4.35}, {"ion pair": "e⁻ + Pt(MeCp)Me → Pt(MeCp)⁺ + CH3⁻ + e⁻", "eV": {"ωB97M-V": 9.53, "PBE0-D3(BJ)": 9.68, "r²SCAN-D4": 9.75, "B2GP-PLYP-D3(BJ)": 9.64, "CCSD(T)": 9.6}, "agreement": "They agree on its sign, and span 0.22 eV (2% of ωB97M-V's).", "of_which_eV": {"zero-point": -0.19, "spin–orbit": 0.03}}]}], "notes": ["In ωB97M-V the lowest dissociative ionisation here is e⁻ + Pt(MeCp)Me → Pt(MeCp)⁺ + CH3 + 2 e⁻, at 9.59 eV. It's the lowest in the other methods too.", "In ωB97M-V the lowest dissociative attachment here is e⁻ + Pt(MeCp)Me → PtMe + MeCp⁻, at 0.69 eV. Another is lower in r²SCAN-D4."]}, "structures": [{"species": "Pt(MeCp)Me", "spin": "singlet", "spins_relaxed": ["singlet", "triplet"], "electronic_energies_of_other_low_spins_over_this_one_eV": {"triplet": {"ωB97M-V": 0.14, "PBE0-D3(BJ)": 0.16, "r²SCAN-D4": 0.14, "B2GP-PLYP-D3(BJ)": 0.35}}, "in_ωB97X-D3(BJ)": {"parts": [{"part": "Pt", "count": 1, "Hirshfeld_charge_e": 0.24}, {"part": "MeCp", "count": 1, "distances_Å": {"Pt–C": [2.074, 2.145, 2.387, 2.67, 2.8]}, "Hirshfeld_charge_e": -0.04}, {"part": "Me", "count": 1, "distances_Å": {"Pt–C": 2.018}, "Hirshfeld_charge_e": -0.2}], "angles_degrees": {"C–Pt–MeCp": [141]}, "zero_point_energy_eV": 4.014, "atoms_Å": "Pt 0.000 0.000 0.000; C -1.447 0.771 1.383; C -0.227 1.588 1.314; C 0.751 1.776 2.439; C -0.471 2.615 0.261; C -1.600 2.261 -0.411; C -2.143 1.032 0.195; H -1.716 0.071 2.174; H 1.741 2.055 2.050; H 0.405 2.581 3.110; H 0.858 0.853 3.025; H 0.209 3.436 0.032; H -2.004 2.741 -1.304; H -3.065 0.540 -0.118; C 1.929 -0.572 -0.152; H 2.629 0.239 -0.409; H 1.923 -1.299 -0.996; H 2.309 -1.106 0.734"}}, {"species": "Pt(MeCp)Me⁺", "spin": "doublet", "⟨S²⟩_in_ωB97M-V": 0.76, "spins_relaxed": ["doublet", "quartet"], "starts_relaxed": {"by the learned potential": 28, "by DFT": 4}, "in_ωB97X-D3(BJ)": {"parts": [{"part": "Pt", "count": 1, "Hirshfeld_charge_e": 0.55, "Hirshfeld_spin": 0.49}, {"part": "MeCp", "count": 1, "distances_Å": {"Pt–C": [2.118, 2.119, 2.332, 2.352, 2.408]}, "Hirshfeld_charge_e": 0.48, "Hirshfeld_spin": 0.46}, {"part": "Me", "count": 1, "distances_Å": {"Pt–C": 2.009}, "Hirshfeld_charge_e": -0.03, "Hirshfeld_spin": 0.05}], "angles_degrees": {"C–Pt–MeCp": [140]}, "zero_point_energy_eV": 4.022, "atoms_Å": "Pt 0.000 0.000 0.000; C -1.500 0.738 1.626; C -0.220 1.415 1.562; C 0.762 1.581 2.674; C -0.180 2.095 0.258; C -1.419 1.830 -0.415; C -2.178 0.946 0.403; H -1.840 0.119 2.457; H 1.772 1.775 2.289; H 0.457 2.445 3.287; H 0.784 0.693 3.321; H 0.609 2.771 -0.075; H -1.688 2.176 -1.414; H -3.136 0.503 0.129; C 1.941 -0.454 -0.251; H 2.636 0.394 -0.199; H 1.996 -0.899 -1.266; H 2.230 -1.211 0.499"}}, {"species": "Pt(MeCp)Me⁻", "spin": "doublet", "⟨S²⟩_in_ωB97M-V": 0.77, "starts_relaxed": {"by the learned potential": 24, "by DFT": 3}, "in_ωB97X-D3(BJ)": {"parts": [{"part": "Pt", "count": 1, "Hirshfeld_charge_e": 0.03, "Hirshfeld_spin": 0.69}, {"part": "MeCp", "count": 1, "distances_Å": {"Pt–C": [2.198, 2.3, 2.698, 2.879, 3.088]}, "Hirshfeld_charge_e": -0.63, "Hirshfeld_spin": 0.28}, {"part": "Me", "count": 1, "distances_Å": {"Pt–C": 2.068}, "Hirshfeld_charge_e": -0.4, "Hirshfeld_spin": 0.04}], "angles_degrees": {"C–Pt–MeCp": [152]}, "zero_point_energy_eV": 3.917, "atoms_Å": "Pt 0.000 0.000 0.000; C -1.412 0.854 1.452; C -0.566 1.983 1.740; C 0.262 2.152 2.983; C -0.720 2.923 0.690; C -1.591 2.383 -0.271; C -2.019 1.087 0.172; H -1.695 0.083 2.172; H 1.139 2.792 2.793; H -0.317 2.618 3.805; H 0.632 1.179 3.343; H -0.153 3.853 0.592; H -1.851 2.839 -1.230; H -2.829 0.504 -0.269; C 1.784 -0.868 -0.584; H 2.602 -0.135 -0.730; H 1.641 -1.401 -1.548; H 2.139 -1.627 0.140"}}], "notes_on_the_results": {"doubts": ["ωB97M-V is 0.46 eV from CCSD(T) for e⁻ + Pt(MeCp)Me → PtMe⁺ + MeCp + 2 e⁻ (and over 0.35 eV for 2 more thresholds), so the main value is unsure.", "The triplet of Pt(MeCp)Me lies too close to its singlet to be sure of its spin.", "In ωB97M-V, PtMe⁺ is a mixture of spins (⟨S²⟩ is 0.34, against 0.00 for a pure singlet), and no energy is corrected for that.", "The run of PtMe⁺ with spin–orbit coupling didn't converge in its own spin, so its values lack that shift.", "The methods disagree on the spin of MeCp⁺: the singlet is lower in ωB97M-V, by up to 0.04 eV. The relaxed MeCp⁺ is taken as the triplet in every method.", "In ωB97M-V, Pt(MeCp)Me at the anion's structure is a mixture of spins (⟨S²⟩ is 0.73, against 0.00 for a pure singlet), and no energy is corrected for that.", "The run of Pt(MeCp)Me at the anion's structure with spin–orbit coupling didn't converge in its own spin, so its values lack that shift."]}, "run_times": ["ωB97X-D3(BJ) relaxations of a neutral species, with its vibrations, and its single points in four functionals and with spin–orbit coupling, and its ions at that structure, its Hartree–Fock orbitals and its dipole in small fields, in PySCF, 2 runs (14 to 18 atoms): 942 to 1,249 s each on 8 vCPUs (AMD EPYC, Intel Xeon).", "CCSD(T) in a quadruple-zeta basis, in PySCF, 12 runs (14 to 18 atoms): 753 to 17,649 s each on 32 vCPUs (AMD EPYC, Intel Xeon).", "search over the ions' shapes, conformers and spins, with the learned potential OrbMol-v2, 5 runs (4 to 18 atoms): 12 to 146 s each on 4 vCPUs (AMD EPYC).", "ωB97X-D3(BJ) relaxations of a cation, with its vibrations, and its single points in four functionals and with spin–orbit coupling, in PySCF, 2 runs (14 to 18 atoms): 895 to 1,480 s each on 8 vCPUs (AMD EPYC).", "ωB97X-D3(BJ) relaxations of an anion, with its vibrations, and its single points in four functionals and with spin–orbit coupling, in PySCF, 2 runs (14 to 18 atoms): 964 to 2,611 s each on 8 vCPUs (AMD EPYC).", "search over shapes, conformers and spins, with the learned potential OrbMol-v2 (5 atoms): 14 s on 4 vCPUs (AMD EPYC).", "ωB97X-D3(BJ) relaxations of a neutral species, with its vibrations, and its single points in four functionals and with spin–orbit coupling, and its ions at that structure, its Hartree–Fock orbitals and its dipole in small fields, in PySCF, 3 runs (4 to 13 atoms): 35 to 669 s each on 4 vCPUs (AMD EPYC).", "CCSD(T) in a quadruple-zeta basis, in PySCF, 9 runs (5 to 13 atoms): 140 to 767 s each on 8 vCPUs (AMD EPYC).", "ωB97X-D3(BJ) relaxations of a cation, with its vibrations, and its single points in four functionals and with spin–orbit coupling, in PySCF, 3 runs (4 to 13 atoms): 17 to 481 s each on 4 vCPUs (AMD EPYC).", "ωB97X-D3(BJ) relaxations of an anion, with its vibrations, and its single points in four functionals and with spin–orbit coupling, in PySCF, 3 runs (4 to 13 atoms): 29 to 534 s each on 4 vCPUs (AMD EPYC).", "CCSD(T) in a quadruple-zeta basis, in PySCF, 3 runs (4 atoms): 9 to 14 s each on 4 vCPUs (AMD EPYC).", "a repeat of two charges' ωB97M-V single points, for the orbital between them, in PySCF (18 atoms): 369 s on 8 vCPUs (AMD EPYC)."]}